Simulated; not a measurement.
{"material": "amorphous SiO₂/largely crystalline HfO₂ with an oxide layer of 50% Dy and 50% Sr", "family": "dipole layers between amorphous silica and largely crystalline hafnia", "design": {"dopant": "Dy", "codopant": "Sr", "share": 50}, "added_cations_1e14_per_cm2": {"Dy": 3.63, "Sr": 3.63}, "method": "Learned potentials made this structure. NEP89 quenched the two films, and PET-MAD relaxed them, and then, with every mass set to 25 u, melted the middle of the stack at 5000 K, held it at 3200 K for 4.5 ps, cooled it to 1400 K in 9 ps and then to 100 K, and relaxed it. r²SCAN in our DFT code at 500 eV (PAW, Γ point, dipole correction) then relaxed it for up to 12 steps, towards 0.12 eV/Å. Atoms tagged 0 stayed where the potentials put them, and those tagged 2 moved as one body. The undoped stacks' and crystalline oxides' values were calculated beforehand in our DFT code, with the same PAW files. A threshold shift is the vacuum step of a blank, which is the same stack with a layer of HfO₂, less this stack's. The learned potential is poor for open 4f shells, so it melted Y in place of Dy, and only the DFT relaxation tells the two apart. There Dy is trivalent, with its 4f electrons held in the core, so their levels are left out of the gap.", "check_against_measurements": "This method missed its check: for six elements, differences between mean shifts were 0.32 V off, where 0.25 was allowed and predicting no change gives 0.44. That supports a large change's direction, and not its size. The other quantities are unchecked. Measured with Dy alone, in other stacks: about −0.25 V from a 1 nm cap, of which an unknown share reached the interface (Van Elshocht et al., Journal of Vacuum Science and Technology B 27, 209, 2009). Measured with Sr alone, in other stacks: the most negative of five caps of unknown dose (Kirsch et al., Applied Physics Letters, 2008), whose shifts were 0.25 to 0.6 V in size (Sivasubramani et al., VLSI Symposium 2007).", "limits": "There is no silicon channel, gate metal or fixed charge, and the layer was put at the interface by hand. The potentials have no explicit long-range electrostatics. PET-MAD's energies favour large dipoles more than r²SCAN's do, so it probably exaggerates differences between layers. The slab's free faces can set its gap. The melt's height is fixed by an assumed volume for each oxide, which the added thickness mostly repeats.", "note": "This is one small glass. Its step scatters from glass to glass by 0.6 to 1.2 V, depending on the layer, so only the mean of many is a prediction. A state's shares are as our DFT code divides it among the atoms, and another division would give other shares.", "caution": "Some of these results are doubtful; see the notes after them.", "zero_of_the_shifts": "The blank only adds HfO₂ to HfO₂, which should shift nothing, yet its vacuum step lies 0.26 ± 0.05 V from that of the stack with no layer, for an unknown cause. So the zero of these shifts is unsure by about that much, and those from the blank were mostly more negative than the measured ones.", "threshold_shift_of_all_cells_V": {"mean": -0.905, "standard_error": 0.085, "cells": 127, "mean_from_the_stack_with_no_layer": -0.65}, "r2SCAN": {"vacuum_step_hafnia_less_silica_eV": -1.104, "slab_gap_eV": 4.085, "highest_filled_state_shares": {"O": 0.92, "Si": 0.01, "Hf": 0.01, "Sr": 0.02, "Dy": 0.04}, "lowest_empty_state_shares": {"O": 0.4, "Si": 0.0, "Hf": 0.6, "Sr": 0.0, "Dy": 0.0}, "threshold_shift_V": -0.261, "largest_force_left_eV_per_angstrom": 0.349, "dopants": {"Dy": {"effective_coordination_number": 5.1, "oxygen_bond_angstrom": 2.274, "share_of_its_oxygens_on_Si": 0.56, "share_of_its_oxygens_on_Hf": 0.44}, "Sr": {"effective_coordination_number": 5.38, "oxygen_bond_angstrom": 2.549, "share_of_its_oxygens_on_Si": 0.5, "share_of_its_oxygens_on_Hf": 0.55}}, "Si_O_Si_bridges": 41, "oxygens_on_one_Si": 14, "O_O_bonds": 0}, "structure_from_the_learned_potentials": {"cell_angstrom": [10.5, 10.5, 29.0], "elements": "O O O O O Si Si O Si Si Si Si O O O O O O Si O O O Si O Si Si O Si Si O O O O O O Si O O O O Si O O O O Si Si Si O O O Si Si Si O O O O O O O Si O O O Si O O Si Si O O Hf O O O Hf Hf O O O O Hf O O Hf O O Hf O Hf O O O Hf O O O O O Hf Hf O O O O O O O Hf O O O O O O O Hf Hf Hf Hf O O O O O Hf O O Hf Hf O O Hf Hf O O Hf Hf O Hf Hf O O O O O Sr O Sr Dy O O O Dy Sr Dy Sr O Dy O O", "tags": "000111011101001011000011101100111010001100010100101011000010011110001111122112112121112111222211122221122222211211121122211122222212112112111221111111111111111111", "positions_angstrom": [[0.65, 7.372, 8.553], [7.923, 1.244, 8.782], [8.606, 9.774, 5.769], [2.691, 2.51, 13.267], [3.209, 10.09, 10.558], [7.884, 6.907, 9.894], [7.054, 9.508, 6.212], [6.565, 7.282, 10.754], [8.316, 2.815, 9.166], [5.5, 6.415, 11.686], [3.577, 5.791, 7.144], [1.361, 10.101, 16.504], [9.646, 9.429, 8.077], [1.666, 3.479, 5.217], [8.899, 8.166, 10.039], [0.365, 2.667, 7.315], [8.42, 6.969, 13.068], [1.476, 8.102, 13.115], [6.63, 6.561, 6.947], [2.725, 1.775, 6.838], [2.504, 6.864, 6.545], [7.392, 6.573, 8.392], [2.623, 2.573, 11.664], [1.444, 1.393, 11.27], [7.145, 3.811, 11.802], [6.426, 0.661, 8.519], [5.671, 0.351, 9.917], [9.13, 5.799, 12.282], [10.016, 9.482, 6.508], [9.395, 3.806, 5.444], [9.64, 2.683, 10.034], [8.758, 5.776, 10.646], [4.962, 0.044, 12.531], [0.58, 0.2, 6.326], [6.924, 2.422, 12.594], [1.262, 1.297, 7.328], [8.175, 3.65, 7.757], [7.003, 2.709, 5.518], [7.18, 3.471, 10.206], [1.955, 6.541, 10.922], [0.353, 3.848, 6.168], [1.536, 0.612, 8.757], [5.041, 6.431, 7.236], [4.052, 2.022, 11.102], [3.737, 4.37, 6.398], [1.584, 6.589, 12.522], [5.783, 1.675, 5.827], [3.136, 2.977, 5.833], [6.173, 5.015, 12.2], [4.432, 2.27, 5.1], [2.896, 2.289, 16.631], [7.929, 3.869, 6.171], [2.908, 5.427, 10.219], [1.714, 0.111, 10.244], [6.676, 9.743, 7.784], [6.801, 7.912, 6.042], [5.627, 1.62, 7.462], [6.175, 0.134, 5.385], [5.176, 7.419, 12.864], [0.434, 5.36, 6.785], [0.163, 8.031, 6.092], [10.266, 8.559, 9.282], [0.644, 9.4, 10.384], [4.4, 5.851, 10.64], [2.197, 8.771, 16.94], [0.928, 6.899, 6.998], [2.892, 5.455, 8.575], [7.207, 5.324, 6.06], [4.517, 0.454, 11.046], [3.274, 5.14, 14.764], [2.423, 3.968, 10.848], [4.512, 4.058, 14.617], [10.337, 2.314, 18.339], [1.54, 0.127, 21.887], [10.284, 8.232, 23.897], [6.766, 6.574, 20.284], [6.713, 7.858, 18.65], [3.287, 1.544, 22.37], [3.825, 6.355, 15.721], [10.336, 1.254, 20.179], [6.789, 0.174, 23.842], [8.025, 6.298, 18.031], [10.285, 6.792, 22.374], [5.14, 1.301, 18.328], [7.181, 2.864, 16.549], [8.417, 5.29, 19.74], [5.036, 7.907, 22.083], [3.1, 9.166, 19.652], [1.424, 10.273, 19.864], [8.502, 1.123, 18.129], [5.037, 9.38, 23.472], [8.548, 5.378, 21.888], [3.287, 0.174, 23.843], [8.534, 7.904, 22.086], [3.477, 2.585, 18.459], [3.209, 1.219, 20.109], [8.929, 3.624, 18.79], [6.783, 8.233, 23.9], [5.036, 2.658, 22.08], [6.788, 5.423, 23.842], [5.037, 4.13, 23.471], [3.389, 7.661, 18.267], [5.087, 8.995, 18.123], [10.29, 5.423, 23.847], [3.287, 5.425, 23.845], [3.288, 8.234, 23.898], [8.548, 0.127, 21.888], [1.539, 5.377, 21.888], [10.289, 0.172, 23.845], [1.703, 5.239, 19.755], [1.382, 3.479, 18.764], [8.537, 2.655, 22.085], [3.364, 6.576, 20.197], [10.317, 9.154, 19.741], [10.288, 6.074, 20.103], [1.536, 7.905, 22.087], [1.795, 6.405, 18.175], [1.57, 2.504, 15.117], [3.285, 6.794, 22.372], [6.784, 6.794, 22.374], [1.537, 9.38, 23.473], [5.096, 3.81, 18.119], [6.762, 4.032, 19.98], [5.113, 6.475, 18.199], [5.042, 0.131, 21.887], [10.289, 2.983, 23.895], [8.537, 9.378, 23.472], [6.785, 2.984, 23.896], [1.54, 2.655, 22.083], [1.539, 4.129, 23.472], [8.506, 10.269, 19.698], [3.289, 2.983, 23.897], [6.716, 9.24, 20.14], [5.061, 5.149, 19.769], [6.786, 1.545, 22.372], [8.215, 9.01, 18.092], [9.133, 10.393, 12.53], [8.54, 4.129, 23.472], [4.986, 10.372, 19.71], [6.868, 1.243, 20.212], [6.849, 2.556, 18.528], [10.288, 1.542, 22.371], [5.038, 5.38, 21.886], [3.408, 4.038, 19.998], [2.047, 0.229, 15.159], [6.69, 0.524, 14.777], [10.358, 9.682, 15.941], [3.634, 8.364, 14.357], [10.406, 2.352, 16.372], [7.136, 9.068, 12.694], [9.44, 1.962, 12.074], [0.219, 5.717, 12.616], [2.824, 5.892, 13.331], [1.872, 4.454, 15.224], [8.396, 1.218, 15.84], [10.181, 7.616, 17.685], [5.285, 1.882, 13.922], [6.038, 5.081, 16.18], [0.053, 1.684, 13.897], [0.303, 9.913, 13.696], [1.204, 0.488, 17.916], [8.62, 4.205, 12.512]]}, "structure_after_r2SCAN": {"cell_angstrom": [10.5, 10.5, 29.0], "elements": "O O O O O Si Si O Si Si Si Si O O O O O O Si O O O Si O Si Si O Si Si O O O O O O Si O O O O Si O O O O Si Si Si O O O Si Si Si O O O O O O O Si O O O Si O O Si Si O O Hf O O O Hf Hf O O O O Hf O O Hf O O Hf O Hf O O O Hf O O O O O Hf Hf O O O O O O O Hf O O O O O O O Hf Hf Hf Hf O O O O O Hf O O Hf Hf O O Hf Hf O O Hf Hf O Hf Hf O O O O O Sr O Sr Dy O O O Dy Sr Dy Sr O Dy O O", "tags": "000111011101001011000011101100111010001100010100101011000010011110001111122112112121112111222211122221122222211211121122211122222212112112111221111111111111111111", "positions_angstrom": [[0.65, 7.372, 8.553], [7.923, 1.244, 8.782], [8.606, 9.774, 5.769], [2.998, 2.427, 13.061], [3.291, 9.9, 10.374], [7.858, 6.866, 9.902], [7.054, 9.508, 6.212], [6.517, 7.212, 10.728], [8.322, 2.803, 9.154], [5.438, 6.342, 11.648], [3.577, 5.791, 7.144], [1.308, 9.83, 15.942], [9.646, 9.429, 8.077], [1.666, 3.479, 5.217], [8.895, 8.122, 10.063], [0.365, 2.667, 7.315], [8.251, 6.785, 13.163], [1.473, 8.0, 12.972], [6.63, 6.561, 6.947], [2.725, 1.775, 6.838], [2.504, 6.864, 6.545], [7.392, 6.573, 8.392], [2.73, 2.456, 11.483], [1.596, 1.224, 11.199], [6.982, 3.669, 11.872], [6.426, 0.661, 8.519], [5.789, 0.236, 9.946], [9.019, 5.702, 12.308], [10.016, 9.482, 6.508], [9.395, 3.806, 5.444], [9.678, 2.704, 9.973], [8.695, 5.718, 10.669], [4.781, -0.005, 12.488], [0.58, 0.2, 6.326], [6.717, 2.355, 12.74], [1.262, 1.297, 7.328], [8.175, 3.65, 7.757], [7.003, 2.709, 5.518], [7.187, 3.315, 10.287], [1.817, 6.415, 10.823], [0.353, 3.848, 6.168], [1.536, 0.612, 8.757], [5.041, 6.431, 7.236], [4.05, 1.9, 10.723], [3.737, 4.37, 6.398], [1.516, 6.482, 12.429], [5.783, 1.675, 5.827], [3.136, 2.977, 5.833], [6.103, 4.954, 12.179], [4.432, 2.27, 5.1], [3.329, 1.884, 15.793], [7.929, 3.869, 6.171], [2.854, 5.345, 10.19], [1.815, -0.004, 10.165], [6.676, 9.743, 7.784], [6.801, 7.912, 6.042], [5.627, 1.62, 7.462], [6.175, 0.134, 5.385], [5.131, 7.331, 12.832], [0.434, 5.36, 6.785], [0.163, 8.031, 6.092], [10.244, 8.532, 9.274], [0.622, 9.383, 10.404], [4.332, 5.797, 10.622], [2.066, 8.486, 16.396], [0.928, 6.899, 6.998], [2.892, 5.455, 8.575], [7.207, 5.324, 6.06], [4.524, 0.36, 10.956], [3.231, 5.091, 14.59], [2.402, 3.86, 10.739], [4.535, 4.153, 14.51], [10.295, 1.889, 17.675], [1.556, -0.418, 21.145], [10.301, 7.688, 23.155], [6.798, 6.086, 19.538], [6.709, 7.396, 17.903], [3.304, 0.999, 21.629], [3.548, 6.446, 15.471], [10.328, 0.767, 19.468], [6.805, -0.371, 23.1], [8.062, 5.857, 17.28], [10.302, 6.248, 21.632], [5.13, 0.782, 17.64], [6.955, 2.268, 15.721], [8.428, 4.831, 18.998], [5.052, 7.362, 21.342], [3.142, 8.672, 18.952], [1.475, 9.77, 19.129], [8.498, 0.681, 17.444], [5.053, 8.835, 22.73], [8.564, 4.834, 21.146], [3.303, -0.37, 23.102], [8.55, 7.36, 21.344], [3.498, 2.096, 17.785], [3.23, 0.724, 19.413], [8.857, 3.218, 17.924], [6.799, 7.688, 23.158], [5.053, 2.113, 21.338], [6.804, 4.878, 23.101], [5.053, 3.585, 22.729], [3.396, 7.101, 17.448], [5.076, 8.498, 17.356], [10.306, 4.879, 23.105], [3.303, 4.88, 23.103], [3.304, 7.69, 23.156], [8.564, -0.418, 21.146], [1.555, 4.832, 21.146], [10.305, -0.372, 23.103], [1.708, 4.767, 19.014], [1.409, 3.03, 17.952], [8.553, 2.111, 21.343], [3.394, 6.044, 19.432], [10.342, 8.707, 18.893], [10.291, 5.566, 19.413], [1.552, 7.36, 21.345], [1.711, 5.999, 17.505], [1.661, 2.338, 14.695], [3.302, 6.25, 21.631], [6.801, 6.249, 21.632], [1.553, 8.835, 22.731], [5.131, 3.287, 17.46], [6.804, 3.543, 19.285], [5.195, 5.95, 17.46], [5.058, -0.414, 21.145], [10.305, 2.438, 23.153], [8.554, 8.834, 22.731], [6.801, 2.439, 23.154], [1.556, 2.111, 21.342], [1.556, 3.584, 22.73], [8.512, 9.793, 18.96], [3.305, 2.438, 23.155], [6.718, 8.748, 19.396], [5.084, 4.649, 19.031], [6.802, 1.001, 21.63], [8.19, 8.577, 17.314], [8.881, 10.517, 12.93], [8.556, 3.584, 22.73], [4.95, 9.826, 18.983], [6.895, 0.761, 19.483], [6.827, 2.069, 17.84], [10.304, 0.997, 21.629], [5.054, 4.835, 21.144], [3.41, 3.531, 19.269], [2.022, -0.006, 14.636], [6.358, -0.21, 14.656], [10.312, 9.494, 15.354], [3.733, 8.59, 14.17], [10.393, 1.867, 15.73], [6.972, 9.006, 12.624], [9.276, 2.014, 11.984], [0.109, 5.671, 12.622], [2.745, 5.695, 13.126], [1.899, 4.261, 15.055], [8.28, 0.493, 15.189], [10.178, 7.209, 16.824], [5.172, 1.662, 14.318], [6.566, 4.783, 15.413], [0.38, 1.768, 13.244], [0.431, 9.944, 13.152], [1.35, 0.28, 17.296], [8.496, 4.109, 12.544]]}, "notes_on_the_results": {"known_limit": "Where our DFT code holds a lanthanide's 4f shell in the core, it uses pslibrary's PAW files with an added f projector. That projector was set by agreement with VASP, so a repeat in VASP isn't wholly independent. "}, "run_times": ["melt and quench of 2 cells with the learned potential PET-MAD, 64 runs (162 atoms): 2,756 to 5,917 s each on 4 vCPUs (AMD EPYC, Intel Xeon).", "r²SCAN relaxation in our DFT code, 128 runs (162 atoms): 117 to 657 s each on 16 vCPUs (AMD EPYC, Intel Xeon).", "HSE06 single point in our DFT code, 3 runs (162 atoms): 577 to 1,061 s each on 16 vCPUs (AMD EPYC, Intel Xeon)."]}